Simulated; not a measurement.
{"subject": "a clean grain boundary", "material": "Ag (fcc)", "boundary": "Σ13 (431)[-111] symmetric tilt boundary", "method": "Plane-wave PAW DFT in our DFT code, at 0 K, without vibrations or spin–orbit coupling. The cell is a periodic bicrystal of 64 atoms, with two equivalent boundaries about 13 Å apart. r²SCAN relaxed its atoms (to 0.01 eV/Å, from a shaken start in place of the program's test for saddles) and its third vector, with the other two held at r²SCAN's bulk lattice. The boundary's energy is the bicrystal's excess over the perfect crystal, on the same k-points in the plane. The work of separation is the energy to part one boundary into two faces in the same repeat, so it has no plastic work and no larger reconstruction. The faces are as the cut leaves them, and may keep part of the boundary. r²SCAN relaxed the faces on a coarser mesh, and their energy is on the bicrystal's. The values in PBEsol and RPBE are single points on r²SCAN's structures, scaled evenly to each method's own bulk volume. The bicrystal's mesh has 72 k-points, a Gaussian smearing of 0.15 eV is extrapolated to none, and the smooth cutoff's middle is 450 eV in r²SCAN, 450 eV in PBEsol and 450 eV in RPBE. The search for lower electronic states was on for these energies.", "search": "Potentials only proposed the structures. 805 trials, many with annealing, varied the grains' slide and the boundary's number of atoms, in repeats of up to 2 coincidence cells. Most ran on the learned potential NEP89, and the learned potential PET-MAD ranked the best. The first two searches, which were independent, ended on the same energy. r²SCAN relaxed 6 candidates, and this is the lowest that ended soundly, or the simplest within 0.003 J/m² plus 0.7% of it. The cut is the weakest that the potential found among 51 flat and wavy ones, with the two weakest compared in r²SCAN.", "lab_check": "This sort missed its lab check, of clean boundaries in metals. The median of three of our higher-energy boundaries stood for a polycrystal. The energies were measured hot, and ours are at 0 K. Works of separation are unchecked.", "our_tests": "These are of samples from all our crystals. Of 62 boundaries searched again, about three times as long and from other seeds, 4 fell by 3 to 5% in energy and no other by over 1%. In 30, grains 1.7 times as thick changed the energy by 1.3% on average (at most 6.5%), and the excess volume by 0.03 Å (10% of its mean). Relaxing 13 again, with no symmetry and the program's own tolerances and test for saddles, left 12 within 0.5%, while one grain of the other transformed. On six, VASP's r²SCAN was within 3% of our DFT code's in the work of separation, and in the energy within 4%, or 0.003 J/m² for a twin of 0.02.", "geometry": {"relation": "The upper grain is the lower one turned by 180° about the boundary's normal.", "disorientation_deg": 27.8, "lower_grain's_directions": {"x": "[-111]", "y": "[2-57]"}, "r²SCAN_lattice_constants_A": [4.105, 4.105, 4.105], "in_series": ["symmetric tilt about [-111], at 27.8° (the tilt angle, which is 0° on (110))"]}, "boundary_energy_J_m2": {"r²SCAN": 0.538, "PBEsol": 0.638, "RPBE": 0.428}, "work_of_separation_J_m2": {"r²SCAN": 1.63, "PBEsol": 1.77, "RPBE": 0.92}, "agreement": "The methods agree on the sign of the boundary's energy, and span 39% of r²SCAN's value. The methods agree on the sign of the work of separation, and span 52% of r²SCAN's value.", "r²SCAN_plain_faces": {"about": "r²SCAN relaxed the perfect crystal's slab, 14 Å thick or more and in its smallest repeat, at the flat cut on this plane that the potential found weakest. Where the grains' planes differ, it's the mean of their two slabs. The work to those faces is the work of that cleaving less the boundary's energy.", "work_of_cleaving_the_perfect_crystal_J_m2": 2.17, "work_of_separation_to_those_faces_J_m2": 1.63}, "r²SCAN_form": {"about": "A bond joins atoms within 3.5 Å. An atom is disturbed if its nearest shells, of twelve or more atoms, lie, as a root mean square, over a tenth of the shortest bond from their places in either grain. A hole's radius is the distance from its middle to the nearest nucleus. Counts are for one boundary.", "excess_volume_A3_per_A2": 0.35, "repeat_in_coincidence_cells": 1, "repeat's_area_A2": 43.0, "the_boundary's_plane_is": "a mirror", "disturbed_atoms_per_nm2": 27.9, "net_bonds_missing_per_nm2": 18.6, "bonds_cut_in_separation_per_nm2": 39.6, "shortest_distances_A": {"bicrystal": {"Ag–Ag": 2.64}, "bulk": {"Ag–Ag": 2.9}}, "roomiest_hole's_radius_A": {"bicrystal": 2.21, "bulk": 2.05}}, "r²SCAN_sites": {"about": "The 12 most disturbed of the boundary's unlike sites, and then the bulk's.", "columns": ["element", "height_over_the_boundary_A", "in_each_repeat", "bonds", "shortest_bond_A", "mean_bond_A", "voronoi_volume_A3", "bader_charge_e"], "rows": [["Ag", 0.0, 1, 9, 2.64, 2.8, 17.5, -0.04], ["Ag", 0.0, 1, 9, 2.86, 2.96, 20.7, 0.03], ["Ag", 0.0, 1, 11, 2.82, 2.88, 17.4, -0.02], ["Ag", 0.0, 1, 13, 2.78, 3.06, 19.5, 0.02], ["Ag", 1.35, 2, 11, 2.69, 2.88, 17.5, -0.01], ["Ag", 1.84, 2, 11, 2.82, 2.93, 18.7, 0.01], ["Ag", 1.51, 2, 12, 2.8, 2.94, 17.9, 0.0], ["Ag", 2.56, 2, 11, 2.64, 2.9, 17.7, -0.01], ["Ag", 2.76, 2, 11, 2.83, 2.9, 18.1, 0.01], ["Ag", 3.52, 2, 11, 2.82, 2.9, 18.1, 0.0], ["Ag", 3.18, 2, 12, 2.8, 2.92, 17.6, 0.0], ["Ag", 4.06, 2, 12, 2.8, 2.9, 17.2, 0.0], ["Ag", "bulk", null, 12, 2.9, 2.9, 17.3, 0.0]]}, "r²SCAN_other_forms": [{"repeat_in_coincidence_cells": 2, "boundary_energy_J_m2": 0.538, "excess_volume_A3_per_A2": 0.33}, {"repeat_in_coincidence_cells": 2, "boundary_energy_J_m2": 0.555, "excess_volume_A3_per_A2": 0.36}], "r²SCAN_structure": {"about": "The relaxed bicrystal, in Cartesian Å. One boundary lies at z = 13.23, and the other at about 0.", "cell": [[7.11, 0.0, 0.0], [2.37, 6.042, 0.0], [0.0, 0.0, 26.461]], "atoms": ["Ag 5.57 3.42 0.00", "Ag 1.14 1.86 0.00", "Ag 3.52 0.27 0.00", "Ag 8.16 4.64 0.00", "Ag 3.56 5.21 1.35", "Ag 5.95 0.95 1.51", "Ag 3.49 2.44 1.84", "Ag 8.30 4.01 2.56", "Ag 5.98 5.69 2.76", "Ag 1.19 1.28 3.18", "Ag 5.88 2.92 3.52", "Ag 3.58 4.52 4.06", "Ag 5.94 0.15 4.38", "Ag 3.54 1.74 4.77", "Ag 8.28 3.36 5.24", "Ag 5.94 5.00 5.60", "Ag 1.19 0.57 6.02", "Ag 5.91 2.22 6.38", "Ag 3.57 3.83 6.85", "Ag 8.29 5.47 7.21", "Ag 3.54 1.04 7.63", "Ag 1.20 2.69 7.99", "Ag 5.94 4.30 8.46", "Ag 3.54 5.89 8.85", "Ag 5.90 1.52 9.17", "Ag 3.60 3.12 9.71", "Ag 8.29 4.76 10.05", "Ag 3.50 0.36 10.47", "Ag 1.18 2.03 10.67", "Ag 5.99 3.60 11.39", "Ag 3.53 5.09 11.72", "Ag 5.92 0.83 11.88", "Ag 3.91 2.63 13.23", "Ag 8.34 4.18 13.23", "Ag 5.96 5.77 13.23", "Ag 1.32 1.40 13.23", "Ag 5.92 0.83 14.58", "Ag 3.53 5.09 14.74", "Ag 5.99 3.60 15.07", "Ag 1.18 2.03 15.79", "Ag 3.50 0.36 15.99", "Ag 8.29 4.76 16.41", "Ag 3.60 3.12 16.75", "Ag 5.90 1.52 17.29", "Ag 3.54 5.89 17.61", "Ag 5.94 4.30 18.00", "Ag 1.20 2.69 18.47", "Ag 3.54 1.04 18.83", "Ag 8.29 5.47 19.25", "Ag 3.57 3.83 19.61", "Ag 5.91 2.22 20.08", "Ag 1.19 0.57 20.44", "Ag 5.94 5.00 20.86", "Ag 8.28 3.36 21.22", "Ag 3.54 1.74 21.69", "Ag 5.94 0.15 22.08", "Ag 3.58 4.52 22.40", "Ag 5.88 2.92 22.94", "Ag 1.19 1.28 23.28", "Ag 5.98 5.69 23.70", "Ag 8.30 4.01 23.90", "Ag 3.49 2.44 24.62", "Ag 5.95 0.95 24.95", "Ag 3.56 5.21 25.11"]}, "run_times": ["search for the boundary's low forms, on the learned potential NEP89 (in LAMMPS) and the learned potential PET-MAD, 2 runs: 404 to 414 s each on 16 vCPUs (AMD EPYC).", "r²SCAN relaxation of the bulk, in our DFT code (1 atoms): 17 s on 16 vCPUs (AMD EPYC).", "r²SCAN relaxation of one form of the boundary, with single points of it and of the perfect crystal, in our DFT code, 6 runs (62 to 126 atoms): 194 to 594 s each on 16 vCPUs (AMD EPYC, Intel Xeon).", "r²SCAN single points of the bicrystal and the perfect crystal, in our DFT code (64 atoms): 1,219 s on 16 vCPUs (Intel Xeon).", "search for the weakest cut, on the learned potential PET-MAD (64 atoms): 73 s on 16 vCPUs (AMD EPYC).", "r²SCAN relaxation and single point of the cleaved cell, in our DFT code, 3 runs (35 to 64 atoms): 414 to 793 s each on 16 vCPUs (AMD EPYC, Intel Xeon).", "PBEsol relaxation of the bulk, in our DFT code (1 atoms): 20 s on 16 vCPUs (AMD EPYC).", "PBEsol single points of the bicrystal and the perfect crystal, in our DFT code (64 atoms): 180 s on 16 vCPUs (AMD EPYC).", "PBEsol single point of the cleaved cell, in our DFT code (64 atoms): 254 s on 16 vCPUs (AMD EPYC).", "RPBE relaxation of the bulk, in our DFT code (1 atoms): 13 s on 16 vCPUs (AMD EPYC).", "RPBE single points of the bicrystal and the perfect crystal, in our DFT code (64 atoms): 246 s on 16 vCPUs (AMD EPYC).", "RPBE single point of the cleaved cell, in our DFT code (64 atoms): 638 s on 16 vCPUs (Intel Xeon).", "r²SCAN single points of the bicrystal and the perfect crystal, in our DFT code, 2 runs (126 atoms): 442 to 461 s each on 32 vCPUs (AMD EPYC).", "search for the perfect crystal's weakest flat cut, on the learned potential PET-MAD (35 atoms): 21 s on 8 vCPUs (AMD EPYC)."]}